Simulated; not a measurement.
{"formula": "C18H17N3O", "space_group": "P2_1", "property": "orbital make-up of the electronic states", "method": {"name": "r²SCAN+rVV10, with Löwdin's projections of the states", "program": "our DFT code", "known_error": "In our tests on 61 crystals, our DFT code and VASP agreed within 0.05 eV on a centre and 1 point on a share nine times in ten, but another choice of orbitals often changes a share by 10 to 60% of itself, and typically moves a centre by 0.1 eV, or by 0.3 for an early metal's d and 0.7 for a metal's p."}, "notes": ["Our DFT code projects the states on free atoms' orbitals, made orthogonal by Löwdin's method, and our own script averages over energy, so counts and shares are approximate.", "A shell's centre is the mean energy of the middle 80% of its filled states, over all its element's atoms, and its marks are the means around their 10% and 90% points. Its count includes its share of the bonds, so a formally empty shell has one too.", "What a shell has below the lowest energy that is counted, as in the 2s bands of N, O and F, is left out, so its count can be short.", "Energies are from the valence-band top, and states are counted down to −12 eV. A shell may have gaps between its marks, so its centre is a mean and needn't be a level. Weight in a distant band can pull a mark far out, and the centre too.", "The shares of the highest filled and the lowest empty state are means over any states that are degenerate with them. Those within 0.3 eV can differ, since a flatter band nearby can outweigh that state.", "The rest of the states lies in shells that aren't named, such as most elements' outer s, or in no orbital, as between the atoms.", "The remaining notes are on the crystal's structure and ground state.", "In a crystal of molecules, the gap in r²SCAN+rVV10 was typically 35 to 45% narrower than by G₀W₀ in our tests."], "values": {"filled_shells": {"C 2p": {"electrons_per_atom": 2.8, "centre_eV": -4.95, "lower_mark_eV": -9.4, "upper_mark_eV": -1.3}, "H 1s": {"electrons_per_atom": 0.7, "centre_eV": -5.88, "lower_mark_eV": -9.9, "upper_mark_eV": -3.0}, "O 2p": {"electrons_per_atom": 4.7, "centre_eV": -3.15, "lower_mark_eV": -7.0, "upper_mark_eV": -1.3}, "N 2p": {"electrons_per_atom": 3.5, "centre_eV": -5.18, "lower_mark_eV": -9.8, "upper_mark_eV": -0.8}}, "shares_within_0.3_eV_of_the_valence_band_top_percent": {"N 2p": 47, "C 2p": 42, "O 2p": 6, "H 1s": 3, "the rest": 2}, "shares_within_0.3_eV_of_the_conduction_band_bottom_percent": {"C 2p": 67, "N 2p": 24, "H 1s": 2, "O 2p": 2, "the rest": 4}, "shares_of_the_highest_filled_state_percent": {"N 2p": 48, "C 2p": 42, "O 2p": 5, "H 1s": 3, "the rest": 2}, "shares_of_the_lowest_empty_state_percent": {"C 2p": 66, "N 2p": 24, "H 1s": 3, "O 2p": 2, "the rest": 5}}, "structure": {"cell": {"a": 7.765, "b": 6.849, "c": 13.663, "beta": 103.23}, "sites": [["C", "2a", 0.0242, 0.0077, 0.3232], ["C", "2a", 0.0767, 0.1821, 0.5813], ["C", "2a", 0.09, 0.6897, 0.3975], ["C", "2a", 0.1428, 0.5, 0.656], ["C", "2a", 0.1413, 0.8524, 0.3496], ["C", "2a", 0.1725, 0.6351, 0.1685], ["C", "2a", 0.1934, 0.3376, 0.6081], ["C", "2a", 0.1994, 0.7495, 0.9006], ["C", "2a", 0.2024, 0.5833, 0.0651], ["C", "2a", 0.229, 0.9088, 0.8437], ["C", "2a", 0.2362, 0.7582, 0.0053], ["C", "2a", 0.2992, 0.081, 0.8914], ["C", "2a", 0.3074, 0.9323, 0.053], ["C", "2a", 0.3215, 0.8501, 0.326], ["C", "2a", 0.3257, 0.7613, 0.2225], ["C", "2a", 0.3396, 0.0917, 0.9952], ["C", "2a", 0.3419, 0.9409, 0.1616], ["C", "2a", 0.4414, 0.1768, 0.3906], ["H", "2a", 0.0655, 0.1365, 0.2883], ["H", "2a", 0.0483, 0.7151, 0.1609], ["H", "2a", 0.0905, 0.4999, 0.0218], ["H", "2a", 0.1145, 0.0575, 0.5419], ["H", "2a", 0.1454, 0.6155, 0.8635], ["H", "2a", 0.1827, 0.5701, 0.4198], ["H", "2a", 0.1617, 0.5023, 0.2111], ["H", "2a", 0.1947, 0.9016, 0.7622], ["H", "2a", 0.2329, 0.6223, 0.6751], ["H", "2a", 0.3201, 0.3339, 0.5879], ["H", "2a", 0.318, 0.4868, 0.0756], ["H", "2a", 0.3197, 0.2069, 0.8472], ["H", "2a", 0.3975, 0.2226, 0.0334], ["H", "2a", 0.4119, 0.7745, 0.387], ["H", "2a", 0.4492, 0.6782, 0.2296], ["H", "2a", 0.4656, 0.9517, 0.5776], ["H", "2a", 0.4982, 0.3806, 0.2941], ["O", "2a", 0.4364, 0.1294, 0.4774], ["N", "2a", 0.3832, 0.0965, 0.2152], ["N", "2a", 0.3909, 0.0463, 0.3136], ["N", "2a", 0.4965, 0.3526, 0.3661]], "relaxed_in": "r²SCAN+rVV10", "starting_structure": "a measured one from the Crystallography Open Database"}, "ground_state": {"method": "r²SCAN+rVV10", "program": "our DFT code", "energy_above_hull_meV_per_atom": 168, "magnetic_order": "none"}, "run_times": {"this_property": ["Our DFT code, r²SCAN+rVV10 single point with density of states (78 atoms, 48 k-points, 320-point k-mesh for the density of states): 3.3 min on 16 vCPUs (AMD EPYC)."]}}